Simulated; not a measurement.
{"formula": "GaCrO3", "space_group": "C2/c", "property": "magnetic ground state among collinear orders", "method": {"name": "r²SCAN+U (U = 1 eV on Cr)", "program": "dft", "known_error": "On oxides and halides with a U in our tests, it told rightly whether a magnet has a net moment or is an antiferromagnet in 158 of 184, missed measured ordered moments by 0.3 μB on average, and gave an order to 10 of 11 that really have none. Its competing phases and elements may have used one too. Put on one zero, their energies agreed within 0.13 meV per atom in nine of ten, but about one magnetic run in fifty ended in another state."}, "notes": ["The moments are spins alone, and a site's is that within a sphere whose radius is about 0.4 of its atom's shortest bond.", "A label such as Cr1 counts that element's sites, in the structure's order.", "In our tests on oxides, the gap in r²SCAN with a U missed measured ones by 0.5 eV on average, and was about as often too wide as too narrow."], "caution": "Some of these results are doubtful; see the notes after them.", "structure": {"cell": {"a": 9.476, "b": 8.717, "c": 5.172, "beta": 99.17}, "sites": [["Ga", "8f", 0.1884, 0.0956, 0.3023], ["Cr", "4e", 0, 0.4114, 0.25], ["Cr", "4e", 0, 0.765, 0.25], ["O", "8f", 0.1108, 0.4103, 0.6178], ["O", "8f", 0.1105, 0.2561, 0.1052], ["O", "8f", 0.1315, 0.0841, 0.6268]], "relaxed_in": "r²SCAN+U (U = 1 eV on Cr)", "starting_structure": "a calculated one from the Alexandria database"}, "values": {"magnetic_order": "antiferromagnetic", "kind_of_order_is_decided_in_this_method": true, "net_moment_μB_per_formula_unit": 0.0, "site_moments_μB": {"Cr1": [2.4, -2.4], "Cr2": [2.44, -2.44]}, "list_of_orders": [{"order": "the ground state's order (spins opposed in none of the Cr1–Cr2 pairs at 3.01 Å, all of the Cr1–Cr1 pairs at 3.03 Å, all of the Cr2–Cr2 pairs at 4.85 Å and all of the Cr1–Cr2 pairs at 4.90 Å)", "energy_meV_per_magnetic_atom": -4.8}, {"order": "spins opposed in none of the Cr1–Cr2 pairs at 3.01 Å, all of the Cr1–Cr1 pairs at 3.03 Å, all of the Cr2–Cr2 pairs at 4.85 Å and none of the Cr1–Cr2 pairs at 4.90 Å", "energy_meV_per_magnetic_atom": -4.2}, {"order": "spins opposed in none of the Cr1–Cr2 pairs at 3.01 Å, all of the Cr1–Cr1 pairs at 3.03 Å, none of the Cr2–Cr2 pairs at 4.85 Å and half of the Cr1–Cr2 pairs at 4.90 Å", "energy_meV_per_magnetic_atom": -3.7}, {"order": "spins opposed in all of the Cr1–Cr2 pairs at 3.01 Å, all of the Cr1–Cr1 pairs at 3.03 Å, none of the Cr2–Cr2 pairs at 4.85 Å and half of the Cr1–Cr2 pairs at 4.90 Å", "energy_meV_per_magnetic_atom": 0.0}, {"order": "parallel spins", "energy_meV_per_magnetic_atom": 0}]}, "ground_state": {"method": "r²SCAN+U", "program": "dft", "energy_above_hull_meV_per_atom": 1}, "notes_on_the_results": {"notes": ["By their coarse meshes of k-points, the list's energies can be several meV off.", "Spins are opposed in all of the Cr1–Cr1 pairs at 3.01 Å and in all of the Cr1–Cr2 pairs at 3.08 Å. The spins form (110) layers 1.1 to 3.0 Å apart, two up and two down.", "This is the lowest state found from 23 collinear starts. The list's distances and energies, per Cr, are from rougher runs with fewer k-points, on the structure relaxed from parallel spins. With the two compared states relaxed and with the full k-points, this state lies 6.1 meV per Cr below parallel spins. The list leaves out further states, from −2.1 up."]}}